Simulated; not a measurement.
{"formula": "Sc3MnC3", "space_group": "Cmcm", "property": "magnetocrystalline anisotropy and orbital moments", "method": {"name": "r²SCAN with spin–orbit coupling, in the projected form, by second variation, summed by tetrahedra", "program": "dft", "known_error": "On 20 ferromagnetic metals in our tests, given their measured structures and orders, it had the measured easy direction for 16 and the anisotropy constant within a factor of two for 10, but another order can reverse its sign. r²SCAN has no unique form for spins that can tilt. On 60 random magnets with small cells, in the DFT code but with smearing, older PAW data and coarser k-meshes, the spin–orbit part in its multicollinear form, which we trust less, differed from the projected form's by a median of 21%, and had the other sign for 6. In the projected form, second variation came within 10% of self-consistent runs for 56 of the 58 of those that had both."}, "notes": ["In the calculated order, spins are opposed in all of the Mn–Mn pairs at 4.40 Å and in none at 4.70 Å. The real crystal's pattern can be another.", "The anisotropy is for 0 K, and includes the dipolar energy. We haven't tested the orbital moments against measurements.", "An element's sites are numbered as they come in the structure.", "The remaining notes are on the crystal's structure and ground state.", "r²SCAN can give a metal moments that are too large, or that the real one lacks, and can choose the wrong order."], "values": {"anisotropy_constant_MJ_per_m3": 0.031, "anisotropy_energy_meV_per_magnetic_atom": 0.018, "easy_axis": "c", "hard_axis": "b", "direction_is_clear_of_the_k_point_error": false, "orbital_moments_μB": {"spins along c": {"Sc1": -0.001, "Mn": -0.007}, "spins along a": {"Sc1": -0.003, "Mn": 0.006}}}, "structure": {"cell": {"a": 8.112, "b": 9.675, "c": 4.7}, "sites": [["Sc", "4c", 0, 0.1085, 0.25], ["Sc", "8g", 0.2191, 0.3806, 0.25], ["Mn", "4c", 0, 0.6924, 0.25], ["C", "4c", 0, 0.8787, 0.25], ["C", "8g", 0.2066, 0.6235, 0.25]], "relaxed_in": "r²SCAN", "starting_structure": "a calculated one, made by putting other elements into a structure from the Materials Project or the Crystallography Open Database and relaxing it with the learned potential PET-OMat"}, "ground_state": {"method": "r²SCAN", "program": "dft", "energy_above_hull_meV_per_atom": 25, "magnetic_order": "antiferromagnetic"}, "notes_on_the_results": {"notes": ["Spin–orbit coupling is added to the collinear state by second variation. In r²SCAN the spin moments within atomic spheres are Sc1 ±0.03, Sc2 ±0.03, Mn ±1.11, C1 ±0.04, C2 ±0.08 μB.", "The easiest direction comes out as c. Spins along a cost 0.0177 meV per magnetic atom more, and along b, the hardest, 0.0871. The barrier between the first two is K = 0.0308 MJ/m³, to within about 0.0166 from the k-points and how they are summed. K is too near its error, so which direction is easier isn't settled.", "In meV per magnetic atom, the energy along a less that along c is made of +0.0281 from spin–orbit coupling in second variation with smearing, −0.0102 from removing the smearing and −0.0002 from the dipolar fields between the atoms (without a sample's shape). Half the change in each element's spin–orbit energy is Sc +0.0044, Mn +0.0230, C −0.0004. That splits what two elements cause together equally between them, and would add up to the first part if second order were exact.", "Orbital moments are means over a site's atoms, projected on orthogonalised (Löwdin) atomic orbitals, in second variation, and positive where parallel to the atom's spin.", "The dipolar part is summed over the spin density of the run without spin–orbit coupling. It leaves out each atom's field on itself, taking an atom to be all the points that lie nearest to it. With touching spheres as the atoms, it would be +0.0043 meV per magnetic atom, in place of −0.0002.", "In its projected form, r²SCAN sees the spin density only along the direction that is being tested, so a tilt of the spins away from that direction has no exchange field.", "The finest k-mesh has 1,728 points. The directions' energies are summed on it by tetrahedra, which have no smearing but converge more slowly with the k-mesh. The density, the spin and orbital moments and the elements' shares have a Gaussian smearing of 0.1 eV. The PAW data and the cutoff, of 528 eV, are the defaults of the DFT code."]}, "run_times": {"this_property": ["r²SCAN single point (14 atoms, 216 k-points, spin-polarised): 68 s on 4 vCPUs (Intel Xeon).", "NumPy and SciPy, dipolar sum over the spin density: 12 s on 4 vCPUs (Intel Xeon).", "r²SCAN single point with force-theorem magnetic anisotropy, continued from the converged state (14 atoms, 216 k-points, 1,728-point k-mesh for the non-self-consistent bands, spin-polarised): 8.3 min on 4 vCPUs (Intel Xeon).", "Together these used 39 vCPU-minutes."]}}